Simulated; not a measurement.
{"fragment": "MoBr", "formula": "MoBr", "covered_by": "O*, 15 in the cell, or 12.1 a nm²", "face": "tetragonal MoSi₂(112)", "about": "Part of a network of reactions for the thermal atomic layer deposition of MoSi2 on itself. The slab was cut from the crystal at rev-vdW-DF2's lattice (a = 3.215, c = 7.867 Å), and is 8.3 Å thick, with its lowest 57% of atoms held and Si outermost. In rev-vdW-DF2 it had the lowest surface energy of 19 endings of 9 low-index faces that aren't polar, each in its smallest cell, at chemical potentials midway between those of the film's equilibria with its two neighbouring solids. In rev-vdW-DF2's tests of this slab with Cl, CO and an adatom, a finer k-mesh than the energies' moved an energy of adsorption by up to 0.02 eV (1.8%), a wider cell (where the site was the same) by 0.03 eV (2.3%), and more held layers by 0.09 eV (7.4%), where the percentages are of those energies' mean size. Its outer atoms shift off their symmetric places, in patterns that lie within 0.02 eV a cell of one another. The film is taken to be this form of the crystal, though it may grow in another, or be amorphous.", "method": "Plane-wave PAW DFT in our DFT code. rev-vdW-DF2 made the structures and vibrations, from starts that learned potentials proposed, and r²SCAN+rVV10, optB88-vdW and RPBE are single points on those structures. optB88-vdW is close kin to rev-vdW-DF2, so their agreement shows little. RPBE has no dispersion, so it binds large fragments too weakly, to the slab and to each other. A star marks what is adsorbed. Energies are electronic, with no zero-point energy unless they say so. PET-MAD ran with D3 dispersion. The slab is Mo24Si60, with its lowest 48 atoms held, in a cell of 1.24 nm² by 25 Å, with a dipole correction. Its k-mesh is 2×2 shifted for structures and 3×3 for energies, which are extrapolated from a Gaussian smearing of 0.2 eV. Each energy had a search for lower electronic states. rev-vdW-DF2's also tested for a magnet, and the other methods have spin only where it found one. In a bond or a structure the slab's atoms are marked (s) and the layer's (l), and z is from the slab's highest atom under the layer alone. Atoms count as bonded within 1.22 times the sum of their covalent radii plus 0.1 Å, and hollows of different stacking aren't told apart. Wavenumbers are with the slab held still, so by the reduced mass the stretch of a bond to one of its atoms is too low, by up to about half where that atom is much the lighter. The layer is held still too, so the stretch of a heavy atom's bond to one of its light atoms can be several times too low. The layer's copies are spectators, and whatever the equation names is added to them. Every structure has that same count, which stay whole on the slab but are arranged anew, and its energy is taken against the layer alone, as its own search arranged it, which needn't be the lowest way. What is added can squeeze the spectators into the rest of a small cell, which can cost more than on a wide face at this coverage. Only a metal atom that is added, bare or in a complex, may bond to spectators, and not if one of its ligands is their like. Any other bond to one counts as another species, and so as another step. Whether such a layer would form, or last at a process's temperature, isn't tested here.", "the_layer_alone_in_rev-vdW-DF2": {"copies_by_their_bonds": {"O to 2 Si": 9, "O to 1 Mo and 2 Si": 6}, "it_rebuilds_the_face": "It moves atoms of the slab by up to about 1.5 Å."}, "known_errors": ["Against 9 binding energies of H, O and small molecules on Ru, Rh and Ir, derived from measurements, the mean absolute error was 0.33 eV (29% of the mean size) in rev-vdW-DF2, 0.49 (43%) in r²SCAN+rVV10, 0.33 (29%) in optB88-vdW and 0.29 (25%) in RPBE. In rev-vdW-DF2, all of them were too strong. RPBE's error is mostly that of NH₃ and two alkanes, which it binds too weakly or not at all. In rev-vdW-DF2, 7 differences between them of over 0.2 eV (0.61 on average) were 25% off, and 100% had the right sign. So rev-vdW-DF2 missed our pass mark (0.2 eV and 25%, with differences under 50% off and 85% right in sign). Trends between faces are barely tested. No measured case had a halogen, a precursor or a large ligand, or was on Mo or a compound.", "In all 26 whole reactions that were checked against tabulated enthalpies (of metal halides, carbonyls and RuO₄), all four methods put the way from the gaseous precursor to the film too far uphill, by a mean 1.6 to 1.9 eV a molecule (47% to 57% of the mean size). Their spread doesn't show this error, and how it's shared among the steps is unknown.", "That check is of clean faces. Among spectators only two values were checked, water's binding among O on Ru and CO's barrier to burning among O on Rh (with 0.44 of a layer, against the measured 0.5), and the mean absolute error was 0.18 eV (20% of the mean size) in rev-vdW-DF2, 0.33 (37%) in r²SCAN+rVV10, 0.18 (21%) in optB88-vdW and 0.27 (30%) in RPBE. These are too few for a pass.", "A lower arrangement may exist. A fragment that is no step's reactant has seldom had such a start.", "Of 161 random states and tops on covered faces, a search twice as long from another seed found one lower by over 0.1 eV for 29 (18%), by 1.12 eV at most, and only a higher one for 25. It found one for 1 of the 2 that had none.", "In 14 random cases with no spin in the narrower cells, VASP's r²SCAN+rVV10 gave the saddles' heights over their two ends within 0.008 eV of this program's on average (1.0% of their mean size), and 0.04 eV at worst."], "search": "The learned potential PET-MAD relaxed 56 starts, and then 48 changes to the lowest. Some were set aside, as one of the slab's atoms left its site (5 starts). Another learned potential relaxed the lowest again. DFT relaxed 4 of the proposed structures. The given state is from one that was taken from the path of a step.", "reaction": "Mo(solid) + HBr(g) → MoBr* + 0.5 H2(g)", "its_energy_eV": {"covered": {"rev-vdW-DF2": 0.07, "r²SCAN+rVV10": -0.44, "optB88-vdW": 0.18, "RPBE": 0.26, "range": "0.70 eV, 295% of their mean size (0.62 eV without RPBE)", "signs": "differ"}, "clean": {"rev-vdW-DF2": -1.55, "r²SCAN+rVV10": -1.74, "optB88-vdW": -1.61, "RPBE": -1.5}}, "rise_from_the_clean_face_eV": {"rev-vdW-DF2": 1.62, "r²SCAN+rVV10": 1.3, "optB88-vdW": 1.79, "RPBE": 1.76, "range": "0.49 eV, 30% of their mean size (0.49 eV without RPBE)", "signs": "agree"}, "in_rev-vdW-DF2": {"bonded": "Mo to 2 Mo and 3 Si; Mo to a spectator's O (×2)", "bonded_on_the_clean_face": "Mo to 2 Mo and 5 Si", "bonds_to_the_slab_Å": {"Mo1–Si(s)": [2.49, 2.71, 2.96], "Mo1–Mo(s)": [2.6, 2.81]}, "own_bonds_Å": {"Mo1–Br2": 2.46}, "bader_charge_e": 0.57, "bader_charges_e": {"Mo1": 0.94, "Br2": -0.37}, "work_function_eV": {"the_layer_alone": 5.82, "with_it": 6.05}, "wavenumbers_cm-1": "39 88 138 160 227 285", "to_the_nearest_spectators_Å": ["Mo1–O(l) 2.04", "Mo1–O(l) 2.25", "Mo1–O(l) 3.53"], "structure_Å": "Mo1 0.00 0.00 -0.39; Br2 0.13 -0.33 2.05; Si(s) -0.64 -0.94 -2.60; Mo(s) -1.47 1.45 -1.98; Mo(s) 1.69 -1.76 -1.79; Si(s) 2.68 0.37 -0.55; Si(s) -2.88 0.67 -0.15; O(l) 1.40 1.46 -0.14; O(l) -2.03 -0.82 0.16; O(l) -0.37 3.30 0.79"}, "notes_on_the_results": {"doubts": ["MoBr*, with the layer, moves an atom of the slab by about 1.89 Å, so it doesn't simply lie on the face as that was cut."]}, "run_times": ["a search for a fragment's layers with the learned potential PET-MAD (105 atoms): 2,355 s on 16 vCPUs (AMD EPYC).", "anneals by molecular dynamics, and relaxations with a learned potential, and not DFT (99 atoms): 109 s on one shared H100.", "relaxations with a learned potential, and not DFT, 2 runs (99 to 101 atoms): 1 to 2 s each on one shared H100.", "rev-vdW-DF2 relaxation of a slab in our DFT code, 9 runs (99 to 101 atoms): 56 to 528 s each on 16 vCPUs (AMD EPYC, Intel Xeon).", "rev-vdW-DF2 single point on a slab in our DFT code, with a search for lower electronic states, 3 runs (99 to 101 atoms): 24 to 258 s each on 16 vCPUs (AMD EPYC, Intel Xeon).", "a search for a fragment's poses with the learned potential PET-MAD (86 atoms): 186 s on 16 vCPUs (AMD EPYC).", "a search for a fragment's poses among spectators with the learned potential PET-MAD (101 atoms): 729 s on 16 vCPUs (Intel Xeon).", "r²SCAN+rVV10 single point on a slab in our DFT code, with a search for lower electronic states, 2 runs (99 to 101 atoms): 122 to 345 s each on 16 vCPUs (AMD EPYC, Intel Xeon).", "optB88-vdW single point on a slab in our DFT code, with a search for lower electronic states, 2 runs (99 to 101 atoms): 39 to 135 s each on 16 vCPUs (AMD EPYC, Intel Xeon).", "RPBE single point on a slab in our DFT code, with a search for lower electronic states, 2 runs (99 to 101 atoms): 28 to 36 s each on 16 vCPUs (AMD EPYC).", "rev-vdW-DF2 force constants of an adsorbate by finite differences in our DFT code (101 atoms): 231 s on 16 vCPUs (AMD EPYC)."]}